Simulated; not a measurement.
{"formula": "Ti6AgIn5", "space_group": "Cmmm", "property": "electric field gradients and quadrupole couplings", "method": {"name": "r²SCAN", "program": "dft", "known_error": "In our tests on 74 crystals, none a known magnet or with a U, 83 quadrupole couplings lay typically 10% from the measured ones, but small ones can be far off, and in four salts with nearly degenerate d orbitals Fe's Mössbauer splittings were mostly 1.6 to 3 times too large."}, "notes": ["The gradients are for atoms at rest. Vzz is the tensor's principal value of largest size. A coupling is the size of eQVzz/h, for the isotope's tabulated quadrupole moment Q (Stone, IAEA, INDC(NDS)-0833, 2021). A site's number counts its element's sites in the structure's order.", "Spin–orbit coupling is left out, which can move the gradients at and beside In. In our tests it moved some heavy elements' by next to nothing, and Bi's in Bi₂Se₃ by over half.", "The gradients are those of the magnetic state, whose order, uneven filling of the orbitals or slight distortion can give a site a gradient or an asymmetry that the structure's symmetry forbids. Where it makes a site's atoms differ, the largest is given. An NQR line leaves out the hyperfine field of that order, which would split it.", "The remaining notes are on the crystal's structure and ground state.", "r²SCAN can give a metal moments that are too large, or that the real one lacks, and can choose the wrong order."], "caution": "Some of these results are doubtful; see the notes after them.", "values": {"sites": {"Ti1": {"Vzz_1e21_V_per_m2": -0.97, "asymmetry": 0.58, "isotope": "49Ti", "quadrupole_coupling_size_MHz": 5.77, "highest_NQR_line_MHz": 1.19}, "Ti2": {"Vzz_1e21_V_per_m2": 0.9, "asymmetry": 0.81, "isotope": "49Ti", "quadrupole_coupling_size_MHz": 5.4, "highest_NQR_line_MHz": 1.08}, "Ag": {"Vzz_1e21_V_per_m2": -8.99, "asymmetry": 0.05}, "In1": {"Vzz_1e21_V_per_m2": -14.5, "asymmetry": 0.04, "Vzz_axis": "along c", "isotope": "115In", "quadrupole_coupling_size_MHz": 270, "highest_NQR_line_MHz": 45.0}, "In2": {"Vzz_1e21_V_per_m2": -12.6, "asymmetry": 0.11, "Vzz_axis": "along c", "isotope": "115In", "quadrupole_coupling_size_MHz": 235, "highest_NQR_line_MHz": 39.1}, "In3": {"Vzz_1e21_V_per_m2": -13.5, "asymmetry": 0.02, "Vzz_axis": "along c", "isotope": "115In", "quadrupole_coupling_size_MHz": 252, "highest_NQR_line_MHz": 42.1}}}, "structure": {"cell": {"a": 4.185, "b": 12.563, "c": 8.664}, "sites": [["Ti", "4k", 0, 0, 0.2484], ["Ti", "8n", 0, 0.3343, 0.246], ["Ag", "2b", 0.5, 0, 0], ["In", "2c", 0.5, 0, 0.5], ["In", "4i", 0, 0.1603, 0], ["In", "4j", 0, 0.1669, 0.5]], "relaxed_in": "r²SCAN", "starting_structure": "a calculated one from the Alexandria database"}, "ground_state": {"method": "r²SCAN", "program": "dft", "energy_above_hull_meV_per_atom": 0, "magnetic_order": "antiferromagnetic"}, "notes_on_the_results": {"notes": ["By Löwdin's projections, In1's p orbital along the axis of Vzz holds 1.08 electrons, and the two across it 0.75 each on average; In2's p orbital along the axis of Vzz holds 1.04 electrons, and the two across it 0.84 each on average; In3's p orbital along the axis of Vzz holds 1.06 electrons, and the two across it 0.76 each on average. These counts move charge from anions to cations, so they compare only between sites with like neighbours, and to about 0.03 electron. In our tests such counts followed large changes of a gradient, but not always those of about 10%.", "At Ti1, Ti2 and Ag, a coarser mesh of k-points may change the gradient by up to a quarter, or by 0.04 × 10²¹ V/m² where it is small.", "Where the asymmetry is near 1, Vzz's sign and axis say little."]}, "run_times": {"this_property": ["r²SCAN single point with electric field gradients, 2 runs (12 atoms, spin-polarised): 51 s (400 k-points) and 90 s (750 k-points) on 16 vCPUs (AMD EPYC).", "r²SCAN single point (12 atoms, 400 k-points, spin-polarised): 62 s on 16 vCPUs (AMD EPYC).", "Together these used 54 vCPU-minutes."]}}